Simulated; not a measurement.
{"formula": "Li2SrPbSb2", "space_group": "P-3m1", "property": "relaxed structure and formation energy", "method": {"name": "r²SCAN+rVV10", "program": "our DFT code"}, "notes": ["A learned potential took the relaxation's first steps, and DFT finished it. No distortion of lower symmetry was looked for, except any that an order of spins or orbitals brings, so the crystal may be unstable against one.", "The values with spin–orbit coupling rest on a further run, with no atom moved. All the others leave it out. In our tests on six compounds, our DFT code and VASP differed by 0.01 eV per atom on average in the coupling's effect on the formation energy.", "The hull is built from a list of measured and predicted phases of these elements, in the same method. Most of those were relaxed by a learned potential and then loosely by DFT, which in a few left the potential's cell as it was.", "Without spin–orbit coupling, which lowers free atoms of Tl, Pb, Bi and Po, the cohesive energy is too high.", "The formation energy is relative to bcc Li, fcc Sr (ferromagnetic in r²SCAN+rVV10, unlike the real metal; the moments lower that metal by about 8 meV per Sr atom), fcc Pb and rhombohedral Sb.", "Our list of phases has no other structure of this formula, so none was compared.", "Its two gaps alone don't show whether spin–orbit coupling has inverted the bands.", "Without spin–orbit coupling, the gap in r²SCAN+rVV10 of a compound of Pb, Bi or Po can be far wider than the real one, as it is in PbTe and Bi₂Te₃.", "With spin–orbit coupling a gap in r²SCAN+rVV10 is usually too narrow, unless the bands are inverted, so it needn't be nearer the real one than the gap without."], "structure": {"cell": {"a": 4.834, "c": 7.813}, "sites": [["Li", "2d", "1/3", "2/3", 0.3387], ["Sr", "1a", 0, 0, 0], ["Pb", "1b", 0, 0, 0.5], ["Sb", "2d", "1/3", "2/3", 0.7454]], "relaxed_in": "r²SCAN+rVV10", "before_relaxation": {"source": "a calculated one from the Alexandria database", "space_group": "P-3m1", "cell": {"a": 4.878, "c": 7.858}, "sites": [["Li", "2d", "1/3", "2/3", 0.3403], ["Sr", "1a", 0, 0, 0], ["Pb", "1b", 0, 0, 0.5], ["Sb", "2d", "1/3", "2/3", 0.7455]]}}, "values": {"formation_energy_eV_per_atom": -0.751, "energy_above_hull_meV_per_atom": 10, "cohesive_energy_eV_per_atom": 3.06, "band_gap_eV": 0.8, "gap_is_direct": false, "least_direct_gap_eV": 1.05, "density_g_per_cm3": 5.8, "volume_Å3_per_atom": 26.35, "magnetic_order": "none", "formation_energy_with_spin_orbit_eV_per_atom": -0.734, "band_gap_with_spin_orbit_eV": 0.18, "least_direct_gap_with_spin_orbit_eV": 0.25, "dimensions_of_bonding": 3, "is_polar": false, "nearest_neighbours_Å": {"Li–Sb": 2.87, "Li–Pb": 3.06, "Sr–Sb": 3.43}, "neighbours": {"Li": "4 Sb (3 at 2.87 and 1 at 3.18 Å), 3 Pb at 3.06 Å, 3 Li at 3.76 Å and 3 Sr at 3.85 Å", "Sr": "6 Sb at 3.43 Å, 6 Li at 3.85 Å and 2 Pb at 3.91 Å", "Pb": "6 Li at 3.06 Å, 6 Sb at 3.39 Å and 2 Sr at 3.91 Å", "Sb": "4 Li (3 at 2.87 and 1 at 3.18 Å), 3 Pb at 3.39 Å and 3 Sr at 3.43 Å"}, "lowest_mixture_of_other_formulas": [{"formula": "Li4SrSb2", "space_group": "R-3m", "share_of_atoms": 0.583, "formation_energy_eV_per_atom": -0.909, "structure_is_by_analogy": true}, {"formula": "SrPb2Sb2", "space_group": "R-3m", "share_of_atoms": 0.417, "formation_energy_eV_per_atom": -0.554, "structure_is_from": "Alexandria"}], "energy_above_that_mixture_meV_per_atom": 10}, "notes_on_the_results": {"notes": ["No moments survive from a start with parallel spins.", "The band gap is indirect, from a point near k = (0, 0.11, 0.08) to L. The least direct gap lies at A. Here k is in the reciprocal axes of the conventional cell."], "on_the_method": {"known_error": "On compounds with a large volume per atom in our tests, it missed measured formation enthalpies by 0.06 eV per atom and volumes by 1.7% on average. Its competing phases and elements may have used any of our builds. Put on one zero, their energies agreed within 0.13 meV per atom in nine of ten, but about one magnetic run in fifty ended in another state."}}, "run_times": {"relaxation_and_ground_state": ["The learned potential PET-MAD, first guess at the structure, which DFT may not use (6 atoms): 11 s on 4 vCPUs (Intel Xeon).", "Our DFT code, r²SCAN+rVV10 single point, 3 runs (6 atoms): from 6 s (100 k-points) to 9 s (288 k-points) on 4 vCPUs (AMD EPYC), summing to 23 s.", "Our DFT code, r²SCAN+rVV10 relaxation (6 atoms, 75 k-points, 5 steps): 8 s on 4 vCPUs (AMD EPYC).", "Our DFT code, r²SCAN+rVV10 single point with band energies, 4 runs (6 atoms, 196 k-points): from 7 s (bands at 15 k-points) to 11 s (bands at 52 k-points) on 4 vCPUs (AMD EPYC), summing to 36 s.", "Our DFT code, r²SCAN+rVV10+SOC single point with band energies (6 atoms, 100 k-points, bands at 8 k-points): 10 s on 4 vCPUs (AMD EPYC).", "Our DFT code, r²SCAN+rVV10+SOC single point with band energies (6 atoms, 100 k-points, with a search for the band edges over many further k-points): 9 s on 16 vCPUs (AMD EPYC).", "Together these used 8.3 vCPU-minutes."]}}